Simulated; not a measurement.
{"formula": "Ca4Zn3Sn", "space_group": "R-3m", "property": "Mössbauer parameters", "of": {"nucleus": "119Sn"}, "method": {"name": "r²SCAN", "program": "dft", "known_error": "In our tests its isomer shifts missed 27 measured ones by 0.12 mm/s on average, and its splittings were typically a quarter off, and too large for tin(II)."}, "notes": ["The parameters are for atoms at rest. Velocities are for the γ ray of 23.87 keV. The splitting has the sign of eQVzz, for the excited level's tabulated quadrupole moment Q of −132 mb (Stone, IAEA, INDC(NDS)-0833, 2021).", "The isomer shift is against CaSnO₃ or SnO₂, from the density at the nucleus by a straight line that is fitted to the measured shifts of 27 sites. How well it ranks similar crystals hasn't been tested.", "Spin–orbit coupling is left out, which can move the gradients at and beside Sn. In our tests it moved some heavy elements' by next to nothing, and Bi's in Bi₂Se₃ by over half."], "structure": {"cell": {"a": 5.227, "c": 25.782}, "sites": [["Ca", "6c", 0, 0, 0.1227], ["Ca", "6c", 0, 0, 0.3735], ["Zn", "3a", 0, 0, 0], ["Zn", "6c", 0, 0, 0.2538], ["Sn", "3b", 0, 0, 0.5]], "relaxed_in": "r²SCAN", "starting_structure": "a calculated one from the Alexandria database"}, "values": {"sites": {"Sn": {"isomer_shift_mm_per_s": 2.03, "quadrupole_splitting_mm_per_s": 0.0, "Vzz_1e21_V_per_m2": -0.029, "asymmetry": 0, "Vzz_axis": "along c (towards a neighbouring Ca)"}}}, "ground_state": {"method": "r²SCAN", "program": "dft", "energy_above_hull_meV_per_atom": 97, "magnetic_order": "none"}, "notes_on_the_results": {"notes": ["By Löwdin's projections, Sn's valence shell holds 1.49 s and 3.59 p electrons, of which the p orbital along the axis of Vzz holds 1.20 electrons, and the two across it 1.20 each on average. These counts move charge from anions to cations, so they compare only between sites with like neighbours, and to about 0.03 electron. In our tests an imbalance of under 0.2 electron followed the gradient poorly. In a few test crystals an s electron was worth about +3.6 mm/s of shift, and a p electron −0.4."]}, "run_times": {"this_property": ["r²SCAN single point with electric field gradients (8 atoms, 2,048 k-points): 14 s on 16 vCPUs (AMD EPYC).", "r²SCAN single point with electric field gradients (8 atoms, 864 k-points): 23 s on 4 vCPUs (AMD EPYC).", "r²SCAN single point (8 atoms, 500 k-points): 23 s on 4 vCPUs (AMD EPYC).", "Together these used 6.8 vCPU-minutes."]}}